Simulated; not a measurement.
{"conductor": "PtAl2 (fluorite)", "grain_boundary": "asymmetric 43.2° boundary (5 -8 4)/(-10 -2 1) (Σ35)", "series": ["Asymmetric high-angle grain boundaries in PtAl2 (fluorite)", "The asymmetric 43.2° boundary (5 -8 4)/(-10 -2 1) (Σ35) in cubic conductors"], "method_of_the_energies": "Plane-wave PAW DFT in our DFT code, at 0 K, without vibrations or spin–orbit coupling. The periodic cell has 333 atoms, and two boundaries about 16 Å apart, which an inversion makes alike. r²SCAN relaxed its atoms (to 0.015 eV/Å, on a coarser mesh, and without the program's test for saddles) and its third vector. The energies are single points on a mesh of 12 k-points in the whole zone, in a single layer along the normal, with a Gaussian smearing of 0.15 eV extrapolated to none, and with the search for lower electronic states on. Those in PBEsol and RPBE are on r²SCAN's structures, scaled evenly to each method's own bulk volume. The plane waves fade out smoothly around 570 eV in r²SCAN, 450 eV in PBEsol and 450 eV in RPBE. The boundary's energy is the excess over the perfect crystal, on the same k-points in the plane, so that much of their error cancels.", "method_of_the_resistance": "Landauer transmission at zero bias between two semi-infinite perfect crystals, from plane-wave PAW DFT in our DFT code, in r²SCAN, PBEsol, LAK (the meta-GGA of Lebeda, Aschebrock and Kümmel) and PBEsol+SOC (with spin–orbit coupling), all on one structure. The junction's potential comes from a slab of 480 atoms, with about 15 Å or more of each crystal, k-points that span 38 Å or more, a Gaussian smearing of 0.1 eV and no search for lower electronic states. Each crystal's potential comes from a bulk run of its own. The plane waves fade out smoothly around 570 eV in r²SCAN, 330 eV in PBEsol, 570 eV in LAK and 330 eV in PBEsol+SOC. The conductance per area, G, is averaged over the electrons' energies at 300 K, with the atoms at rest, and is summed over 34 inequivalent k-points in r²SCAN, on a fixed mesh of 8×8. With G₁ and G₂ the perfect crystals' ballistic conductances, the specific resistance is 1/G − (1/G₁ + 1/G₂)/2, a formula that takes the arriving electrons' directions to be randomised. 1 fΩ m² is 10⁻¹⁵ Ω m². The junction is one boundary of the periodic cell, cut midway to the next on each side, and not relaxed again. The program's second, refined self-consistent run was left out.", "structure_found_by": "Learned potentials only proposed the structures. 4 independent searches, and one more from their best, made 8,455 trials on the learned NEP89 and PET-MAD-XS, many with annealing, that varied the grains' slide and the boundary's number of atoms, and exchanged unlike atoms, at the crystal's own composition. The learned PET-MAD ranked the best, and another learned potential annealed the lowest again. r²SCAN relaxed 27 candidates, and this is the lowest that ended soundly, as the relaxation's mesh ranked them. No larger repeat was tried, and the search kept the boundary to a layer about 10 Å thick.", "tests": "These tests began from our usual meshes, which have a single layer of k-points along the normal. We tested one randomly drawn high-angle boundary in each of nine conductors, in r²SCAN. Grains about 1.7 times as thick changed the energy by at most 3%. Outside MoSi2, they changed the resistance by 4% in Cu and by under 2% in the rest. In six, 18 Å of each crystal in place of 11, and a finer sum over k-points, each changed the resistance by under 1%. MoSi2's changed by 7% with a longer slab and by 2% with a finer sum. Searches twice as long, from other seeds, changed the energy by at most 1.9% for eight boundaries in elemental metals and eight in compounds, but two of their resistances by 5 and 9%. For one boundary each in CoAl, RhAl, IrAl, NiSi and NiSi2, 22 Å of each crystal in place of 15 changed the resistance by at most 0.4%, though a crystal's potential had strayed by up to 0.5 eV. On 15 ordered grain boundaries in 11 conductors, 25 Å of each crystal in the slab changed the resistance by at most 0.5%. As a second code, SIESTA with TBtrans repeated 21 of our smaller general boundaries and faults in PBEsol, on the same structures and by the same formula. Of those, 9 had guests, and all were drawn at random. Our DFT code's whole resistance differed from SIESTA's by a median 0.9%, and by at most 19%.", "lab_check": "We found no usable measurement of the resistance of a boundary or fault in such a compound. On elemental metals' clean boundaries this method missed its lab check, as in earlier studies, since real polycrystals resisted up to several times as much. These energies haven't been compared with measurements.", "geometry": {"chosen": "At random, from the boundaries with unlike planes on the two sides that fit a small periodic cell, are turned by over 15° and lie over 10° from a symmetric one, leaving out those near Σ3 to Σ11. It stands for a general boundary, but isn't a draw from a real film's.", "lower grain": {"plane": "(5 -8 4)", "along_x": "[0 -1 -2]"}, "upper grain": {"plane": "(-10 -2 1)", "along_x": "[0 -1 -2]"}, "disorientation_deg": 43.2, "that_smallest_equivalent_rotation's_axis_from_the_boundary's_normal_deg": 38, "sigma": 35, "largest_strain_of_either_grain_in_the_plane_percent": 0.0, "r²SCAN_lattice_constants_A": [5.906, 5.906, 5.906]}, "doubts": ["Some of these results are doubtful; see the notes after them."], "energy_J_m2": {"r²SCAN": 0.89, "PBEsol": 0.79, "RPBE": 0.79}, "resistance": {"r²SCAN": {"specific_resistance_fOhm_m2": 0.873, "conductance_per_fOhm_m2": 0.5107, "perfect_crystal's_ballistic_conductance_per_fOhm_m2": {"lower grain": 0.916, "upper grain": 0.928}, "percent_of_channels_reflected": {"lower grain": 44.3, "upper grain": 45.0}, "percent_that_must_reflect_for_want_of_a_channel_at_the_same_wavevector_of_this_cell": {"lower grain": 2.0, "upper grain": 3.0}, "change_in_the_resistance_on_every_other_k_point_percent": 2.4}, "PBEsol": {"specific_resistance_fOhm_m2": 0.843, "conductance_per_fOhm_m2": 0.5187, "perfect_crystal's_ballistic_conductance_per_fOhm_m2": {"lower grain": 0.916, "upper grain": 0.927}, "percent_of_channels_reflected": {"lower grain": 43.4, "upper grain": 44.1}, "percent_that_must_reflect_for_want_of_a_channel_at_the_same_wavevector_of_this_cell": {"lower grain": 2.0, "upper grain": 3.0}, "change_in_the_resistance_on_every_other_k_point_percent": 2.3}, "LAK": {"specific_resistance_fOhm_m2": 0.887, "conductance_per_fOhm_m2": 0.5072, "perfect_crystal's_ballistic_conductance_per_fOhm_m2": {"lower grain": 0.916, "upper grain": 0.928}, "percent_of_channels_reflected": {"lower grain": 44.6, "upper grain": 45.4}, "percent_that_must_reflect_for_want_of_a_channel_at_the_same_wavevector_of_this_cell": {"lower grain": 2.0, "upper grain": 3.0}, "change_in_the_resistance_on_every_other_k_point_percent": 2.4}, "PBEsol+SOC": {"specific_resistance_fOhm_m2": 0.951, "conductance_per_fOhm_m2": 0.4773, "perfect_crystal's_ballistic_conductance_per_fOhm_m2": {"lower grain": 0.881, "upper grain": 0.867}, "percent_of_channels_reflected": {"lower grain": 45.8, "upper grain": 45.0}, "percent_that_must_reflect_for_want_of_a_channel_at_the_same_wavevector_of_this_cell": {"lower grain": 5.0, "upper grain": 3.0}, "change_in_the_resistance_on_every_other_k_point_percent": 2.1}}, "its_range_across_methods_as_percent_of_their_mean": 12.1, "resistivity_that_one_such_boundary_across_a_line_every_10_nm_would_add_uOhm_cm": {"r²SCAN": 8.73, "PBEsol": 8.43, "LAK": 8.87, "PBEsol+SOC": 9.51}, "resistance_over_that_of_a_wall_that_scatters_every_electron_at_random": {"r²SCAN": 0.81, "PBEsol": 0.78, "LAK": 0.82, "PBEsol+SOC": 0.83}, "copper_by_the_same_methods": {"of": "the same boundary", "specific_resistance_fOhm_m2": {"r²SCAN": 0.178, "PBEsol": 0.177, "LAK": 0.183}, "this_one's_over_that": {"r²SCAN": 4.9, "PBEsol": 4.8, "LAK": 4.8}}, "another_form_of_this_boundary": {"about": "In r²SCAN, the highest form on which one of the searches ended, as the relaxation's mesh ranked them.", "energy_J_m2": 0.97, "specific_resistance_fOhm_m2": 0.959}, "the_boundary": {"about": "In r²SCAN, against the perfect crystal with as many atoms. An atom is disturbed if its dozen or so nearest neighbours lie, as a root mean square, over 0.26 Å from their places on either side, where one of the wrong element counts as missing.", "repeat's_area_A2": 178.7, "excess_volume_A3_per_A2": -0.12, "disturbed_atoms_per_nm2": 47.0, "thickness_of_their_layer_A": 9.1, "change_in_pairs_within_2.76_A_per_nm2": {"Al–Al": 11.8, "Al–Pt": -10.1, "Pt–Pt": 0.0}, "shortest_distances_A": {"Al–Al": {"here": 2.55, "in_the_bulk": 2.95}, "Al–Pt": {"here": 2.42, "in_the_bulk": 2.56}, "Pt–Pt": {"here": 2.81, "in_the_bulk": 4.18}}, "roomiest_hole's_distance_to_its_atoms_A": {"here": 2.56, "in_the_bulk": 2.56}}, "structure": {"repeat_in_the_plane_A": [[13.2052, 0.0, 0.0], [6.6026, 13.5313, 0.0]], "lower_crystal": {"fills_the_heights_below_A": -0.072, "vectors_A": [[-13.2052, 0.0, 0.0], [-6.6026, -13.5313, 0.0], [2.641, 3.2217, 0.2882]], "atoms_A": [["Al", 17.167, 3.544, -0.288], ["Al", 13.205, 6.766, 0.0], ["Pt", 19.148, 1.933, -0.432]]}, "atoms_between_A": [["Al", 13.2, 6.758, -0.015], ["Al", 6.608, 6.773, 0.015], ["Pt", 11.244, 8.378, 0.13], ["Al", 9.279, 10.01, 0.244], ["Al", 15.831, 10.007, 0.28], ["Pt", 13.867, 11.626, 0.401], ["Al", 18.5, 13.227, 0.571], ["Al", 11.865, 13.194, 0.599], ["Pt", 9.905, 1.269, 0.766], ["Al", 14.541, 2.893, 0.876], ["Al", 7.923, 2.883, 0.909], ["Pt", 12.532, 4.484, 0.971], ["Al", 10.565, 6.121, 1.137], ["Al", 3.951, 6.115, 1.155], ["Pt", 15.171, 7.745, 1.275], ["Al", 13.205, 9.379, 1.418], ["Al", 6.551, 9.333, 1.443], ["Pt", 17.801, 10.975, 1.569], ["Al", 9.252, 12.599, 1.707], ["Al", 15.814, 12.572, 1.794], ["Pt", 0.673, 0.662, 1.915], ["Al", 5.344, 2.266, 2.072], ["Al", 11.879, 2.256, 2.081], ["Pt", 3.338, 3.843, 2.17], ["Al", 14.548, 5.444, 2.215], ["Al", 7.941, 5.47, 2.333], ["Pt", 5.931, 7.061, 2.448], ["Al", 17.15, 8.707, 2.57], ["Al", 10.553, 8.668, 2.57], ["Pt", 8.553, 10.286, 2.649], ["Al", 6.591, 11.918, 2.84], ["Al", 13.243, 11.941, 2.896], ["Pt", 4.646, 0.045, 3.067], ["Al", 9.298, 1.607, 3.245], ["Al", 2.628, 1.635, 3.273], ["Pt", 7.335, 3.217, 3.385], ["Al", 11.855, 4.83, 3.4], ["Al", 5.325, 4.794, 3.492], ["Pt", 9.913, 6.461, 3.593], ["Al", 14.519, 8.072, 3.708], ["Al", 10.604, 11.235, 3.773], ["Al", 7.887, 8.059, 3.774], ["Pt", 12.541, 9.629, 3.87], ["Al", 17.114, 11.257, 4.025], ["Pt", 15.169, 12.906, 4.278], ["Al", 13.216, 1.005, 4.374], ["Al", 6.614, 1.0, 4.504], ["Pt", 13.884, 5.774, 4.55], ["Pt", 11.263, 2.618, 4.578], ["Al", 2.733, 4.164, 4.628], ["Al", 9.305, 4.218, 4.703], ["Al", 5.277, 7.427, 4.829], ["Al", 11.938, 7.345, 5.008], ["Pt", 16.476, 8.989, 5.01], ["Al", 7.818, 10.561, 5.082], ["Al", 14.475, 10.641, 5.203], ["Pt", 19.108, 12.251, 5.266], ["Al", 3.99, 0.493, 5.508], ["Al", 10.519, 0.383, 5.559], ["Al", 13.218, 3.681, 5.747], ["Pt", 1.938, 2.011, 5.806], ["Al", 6.744, 3.542, 5.842], ["Al", 15.811, 6.643, 5.924], ["Pt", 4.747, 5.159, 5.923], ["Al", 9.269, 6.872, 5.939], ["Pt", 9.979, 11.536, 6.113], ["Pt", 7.105, 8.412, 6.289], ["Al", 11.878, 9.829, 6.324], ["Al", 8.031, 13.06, 6.382], ["Al", 5.12, 10.097, 6.429], ["Al", 14.677, 13.122, 6.84], ["Pt", 6.014, 1.433, 6.99], ["Al", 6.915, 6.007, 6.992], ["Al", 3.888, 3.02, 7.072], ["Al", 10.773, 2.793, 7.134], ["Pt", 8.966, 4.595, 7.17], ["Al", 12.026, 12.532, 7.264], ["Al", 9.15, 9.378, 7.268], ["Pt", 13.644, 6.279, 7.299], ["Al", 15.593, 9.211, 7.335], ["Pt", 11.132, 7.693, 7.431], ["Pt", 4.464, 7.697, 7.44], ["Al", 18.52, 12.727, 7.613], ["Pt", 13.718, 10.791, 7.711], ["Al", 0.864, 1.531, 8.018], ["Al", 8.128, 2.414, 8.143], ["Pt", 9.92, 0.693, 8.16], ["Al", 14.434, 4.183, 8.25], ["Al", 11.543, 5.139, 8.293], ["Pt", 16.641, 11.299, 8.489], ["Al", 9.76, 11.79, 8.528], ["Al", 4.927, 5.488, 8.536], ["Al", 9.201, 6.568, 8.781], ["Al", 15.666, 6.588, 8.807], ["Pt", 7.448, 12.729, 8.902], ["Al", 13.285, 8.173, 8.919], ["Al", 6.605, 7.956, 8.932], ["Al", 5.653, 2.806, 9.197], ["Pt", 12.456, 2.922, 9.277], ["Pt", 4.633, 0.38, 9.278], ["Al", 10.638, 9.167, 9.489], ["Al", 17.268, 9.079, 9.515], ["Pt", 3.291, 4.092, 9.651], ["Pt", 7.176, 5.446, 9.717], ["Al", 7.93, 10.33, 9.77], ["Al", 12.16, 11.63, 9.94], ["Al", 14.748, 10.41, 9.946], ["Al", 18.604, 11.633, 10.086], ["Pt", 11.243, 6.866, 10.263], ["Al", 15.886, 12.945, 10.279], ["Al", 10.49, 1.951, 10.584], ["Al", 9.272, 13.13, 10.636], ["Al", 13.151, 0.788, 10.649], ["Al", 6.586, 0.682, 10.73], ["Pt", 15.173, 8.113, 10.751], ["Pt", 6.027, 9.348, 11.003], ["Al", 7.86, 3.334, 11.01], ["Al", 14.434, 3.274, 11.02], ["Al", 3.816, 2.055, 11.057], ["Al", 11.846, 4.549, 11.224], ["Pt", 10.021, 10.76, 11.251], ["Al", 5.268, 4.597, 11.341], ["Al", 9.239, 5.823, 11.518], ["Al", 15.859, 5.778, 11.572], ["Pt", 13.948, 12.059, 11.646], ["Al", 6.64, 7.013, 11.77], ["Pt", 17.808, 13.291, 11.875], ["Al", 13.155, 7.146, 11.919], ["Al", 10.583, 8.413, 12.226], ["Al", 17.197, 8.425, 12.275], ["Pt", 1.869, 1.132, 12.334], ["Pt", 5.939, 2.382, 12.439], ["Pt", 9.864, 3.541, 12.516], ["Al", 8.016, 9.756, 12.567], ["Al", 14.519, 9.735, 12.637], ["Al", 18.5, 10.985, 12.85], ["Pt", 13.829, 4.888, 12.873], ["Al", 11.931, 11.065, 12.892], ["Pt", 4.638, 6.149, 13.196], ["Al", 9.264, 12.316, 13.229], ["Al", 15.893, 12.312, 13.231], ["Pt", 8.567, 7.406, 13.418], ["Al", 13.141, 0.045, 13.51], ["Al", 6.591, 0.111, 13.53], ["Al", 10.535, 1.381, 13.715], ["Al", 3.967, 1.392, 13.811], ["Pt", 12.521, 8.734, 13.856], ["Al", 7.938, 2.646, 13.991], ["Al", 14.49, 2.76, 14.127], ["Al", 11.826, 3.916, 14.149], ["Pt", 16.521, 10.026, 14.168], ["Al", 5.27, 3.944, 14.325], ["Pt", 7.268, 11.335, 14.445], ["Al", 9.224, 5.161, 14.448], ["Al", 2.633, 5.217, 14.497], ["Al", 6.62, 6.479, 14.791], ["Pt", 11.233, 12.663, 14.792], ["Al", 13.206, 6.463, 14.799], ["Al", 10.514, 7.727, 15.068], ["Pt", 8.584, 0.42, 15.069], ["Al", 3.964, 7.742, 15.1], ["Pt", 12.517, 1.721, 15.332], ["Al", 7.919, 9.024, 15.347], ["Al", 14.524, 9.045, 15.429], ["Pt", 3.314, 3.02, 15.665], ["Al", 11.88, 10.372, 15.704], ["Al", 5.296, 10.363, 15.721], ["Pt", 7.259, 4.246, 15.869]], "upper_crystal": {"fills_the_heights_above_A": 15.941, "vectors_A": [[13.2052, 0.0, 0.0], [-6.6026, 13.5313, 0.0], [3.9616, 1.2887, 0.2882]], "atoms_A": [["Al", 5.278, 3.924, 14.284], ["Al", 1.317, 3.279, 11.114], ["Pt", 7.259, 4.246, 15.869]]}}, "notes_on_the_results": {"doubts": ["Atoms in the middle between the two boundaries lie up to 0.2 Å from the crystal's sites, so the junction is strained where it meets the perfect crystals, and a longer cell may give other values."]}, "run_times": ["r²SCAN relaxation of the bulk, in our DFT code (3 atoms): 8 s on one H100.", "search for the boundary's low forms, on the learned potentials NEP89, PET-MAD-XS and PET-MAD, 5 runs: 7,631 to 7,714 s each on 32 vCPUs (AMD EPYC, Intel Xeon).", "anneals by molecular dynamics, and relaxations with a learned potential, and not DFT, 3 runs (315 to 333 atoms): 245 to 315 s each on one shared H100.", "r²SCAN relaxation of a form of the boundary, in our DFT code, 27 runs (300 to 333 atoms): 100 to 498 s each on 32 vCPUs (AMD EPYC, AMD EPYC 9755, Intel Xeon).", "r²SCAN single points of the grains' perfect crystals, in our DFT code, 2 runs (3 atoms): 17 to 76 s each on 16 vCPUs (Intel Xeon 6975P-C).", "r²SCAN single point of the bicrystal, in our DFT code (333 atoms): 82 s on one H100.", "PBEsol relaxation of the bulk, in our DFT code (3 atoms): 13 s on 16 vCPUs (Intel Xeon).", "PBEsol single point of the bicrystal, in our DFT code (333 atoms): 2,171 s on 32 vCPUs (AMD EPYC 9755).", "PBEsol single points of the grains' perfect crystals, in our DFT code (3 atoms): 42 s on 16 vCPUs (Intel Xeon 6975P-C).", "RPBE relaxation of the bulk, in our DFT code (3 atoms): 11 s on 16 vCPUs (AMD EPYC).", "RPBE single point of the bicrystal, in our DFT code (333 atoms): 2,215 s on 32 vCPUs (AMD EPYC 9755).", "RPBE single points of the grains' perfect crystals, in our DFT code (3 atoms): 46 s on 16 vCPUs (Intel Xeon 6975P-C).", "r²SCAN transmission in our DFT code, 2 runs (464 to 480 atoms): 918 to 958 s each on one H100.", "PBEsol transmission in our DFT code (480 atoms): 239 s on one H100.", "LAK transmission in our DFT code (480 atoms): 933 s on one H100.", "PBEsol+SOC transmission in our DFT code (480 atoms): 1,916 s on one H100.", "r²SCAN single point of the bicrystal, in our DFT code (300 atoms): 4,123 s on 32 vCPUs (AMD EPYC 9755)."]}